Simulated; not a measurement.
{"formula": "TaCoZn2", "space_group": "P4mm", "property": "orbital make-up of the electronic states", "method": {"name": "r²SCAN, with Löwdin's projections of the states", "program": "our DFT code", "known_error": "In our tests on 61 crystals, our DFT code and VASP agreed within 0.05 eV on a centre and 1 point on a share nine times in ten, but another choice of orbitals often changes a share by 10 to 60% of itself, and typically moves a centre by 0.1 eV, or by 0.3 for an early metal's d and 0.7 for a metal's p."}, "notes": ["Our DFT code projects the states on free atoms' orbitals, made orthogonal by Löwdin's method, and our own script averages over energy, so counts and shares are approximate.", "A shell's centre is the mean energy of the middle 80% of its filled states, over all its element's atoms, and its marks are the means around their 10% and 90% points. Its count includes its share of the bonds, so a formally empty shell has one too.", "In our tests against measurement (in arXiv:1505.05245 and arXiv:2007.11150), r²SCAN put the d states of Zn and Cd 1.6 to 3.2 eV too high.", "Energies are from the Fermi level, and states are counted down to −12 eV, or −17 for Ta 5d and Zn 3d. A shell may have gaps between its marks, so its centre is a mean and needn't be a level. Weight in a distant band can pull a mark far out, and the centre too.", "Densities of states are of both spins, and are converged to about 5%, except beside narrow peaks and in dips. Those at the Fermi level are averaged over about 0.1 eV, so beside a steep edge they take in its tail.", "The rest of the states lies in shells that aren't named, such as most elements' outer s, or in no orbital, as between the atoms. Most metals' empty p shells aren't projected on, so their neighbours' counts and shares take in part of that weight.", "These states are calculated without spin–orbit coupling, which would split Ta 5d.", "The remaining notes are on the crystal's structure and ground state.", "r²SCAN puts the magnetic metals Cr, Fe and Co too low in energy beside many of their compounds, so one that has been made can seem unstable, most of all where that element is among its competing phases.", "r²SCAN can give a metal moments that are too large, or that the real one lacks, and can choose the wrong order."], "structure": {"cell": {"a": 2.861, "c": 6.867}, "sites": [["Ta", "1a", 0, 0, 0], ["Co", "1b", 0.5, 0.5, 0.2449], ["Zn", "1a", 0, 0, 0.4591], ["Zn", "1b", 0.5, 0.5, 0.7076]], "relaxed_in": "r²SCAN", "starting_structure": "a calculated one from the Alexandria database"}, "values": {"filled_shells": {"Ta 5d": {"electrons_per_atom": 4.4, "centre_eV": -2.32, "lower_mark_eV": -5.0, "upper_mark_eV": -0.4}, "Co 3d": {"electrons_per_atom": 7.8, "centre_eV": -2.34, "lower_mark_eV": -3.9, "upper_mark_eV": -0.9}, "Zn 3d": {"electrons_per_atom": 10.0, "centre_eV": -7.55, "lower_mark_eV": -8.1, "upper_mark_eV": -7.0}}, "states_at_the_fermi_level_per_eV_per_atom": 0.48, "mean_states_per_eV_per_atom_in_ranges_from_the_fermi_level": {"−1.5 to 0 eV": 0.77, "−0.3 to 0 eV": 0.51, "0 to 0.3 eV": 0.45, "0 to 1.5 eV": 0.46}, "shares_at_the_fermi_level_percent": {"Ta 5d": 53, "Co 3d": 19, "Zn 3d": 2, "the rest": 26}, "states_at_the_fermi_level_per_eV_per_atom_of_its_element": {"Ta 5d": 1.02, "Co 3d": 0.37, "Zn 3d": 0.014}}, "ground_state": {"method": "r²SCAN", "program": "our DFT code", "energy_above_hull_meV_per_atom": 110, "magnetic_order": "antiferromagnetic"}, "notes_on_the_results": {"notes": ["Within 1.5 eV of the Fermi level the density of states, per eV and atom and averaged over about 0.1 eV, is highest (1.42) at the lower end of that range. Within 1.5 eV of the Fermi level it is lowest (0.27) at +0.55 eV."]}, "run_times": {"this_property": ["Our DFT code, r²SCAN single point with density of states (8 atoms, 405 k-points, 2,560-point k-mesh for the density of states, spin-polarised): 27 s on 16 vCPUs (AMD EPYC)."]}}